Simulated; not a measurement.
{"property": "migration barrier of a dopant or an impurity", "host": "Al2O3", "host_structure": "θ-phase", "guest": "Zn", "defect": "interstitial Zn", "charge": 0, "unpaired_electrons": 0, "choice_of_charge": "A rough first look in r²SCAN tried the charges +2 and 0. This one was taken as the lowest of those over part of the gap. It needn't be the stable one at a given Fermi level.", "definition": "The highest point of the lowest path that was found on which the guest can travel without end in at least one direction, counted from the defect's lowest form (a form is a relaxed local minimum), at a fixed charge and spin. As for diffusion in equilibrium, the path needn't pass through that form, though a guest that starts there has to get out of it first. The guest may take a host atom's site while that atom stays beside it (within 3.3 Å for the lowest form, unless the path has a lower one, and about 4.7 Å on the way, or 0.3 Å more in the larger cell). It leaves out the energy to form the defect, and any trapping at others.", "method": "Plane-wave PAW DFT in our DFT code, on the host's r²SCAN lattice, with the supercell fixed and all atoms free. Forms were relaxed from many starts and joined by climbing-image elastic bands, in r²SCAN at 420 eV, in 100 sites with one mean-value k-point. The search then went on from its low forms and hops in 240 sites with the Γ point. In all it took 146 relaxations and 110 bands in r²SCAN. r²SCAN's barrier is from single points on the deciding structures, at 520 eV with one mean-value k-point. HSE06's adds to each of those the change from r²SCAN to HSE06 in the 100-site cell, where both relaxed the forms and the bands. HSE06 had no search of its own. The barrier has no spin polarisation. Single points at 420 eV, with the searches' k-points, then tested the lowest form and the highest saddle against r²SCAN's triplet and, if that lay under 2.5 eV above, against a start with opposite spins. Warnings about magnetism can come from those. There is no zero-point, thermal, spin–orbit or added dispersion term.", "known_errors": "Against measured barriers of interstitials, r²SCAN missed 13 in covalent semiconductors, mostly silicon, by 0.11 eV on average (at worst 0.75 too low); 5 of H, Li and He in TiO₂, SnO₂ and In₂O₃ by 0.42 eV on average (at worst 1.15 too low); and 10 loosely measured ones, most in nitrides, by 0.43 eV on average (at worst 1.15 too low). HSE06 did about as well. None was of a halogen or in HfO₂, ZrO₂ or Al₂O₃, and a measured barrier can include trapping or be along a harder direction. The search can miss a lower form or path. A second one, with other random starts and twice the effort, moved 3 of 97 barriers by over 0.1 eV. VASP, on the same structures, came within 0.02 eV of 18 r²SCAN barriers of closed-shell defects in hosts with a gap, on average, and 0.11 at worst.", "migration_barrier_eV": {"r2SCAN": 0.48, "HSE06": 0.44}, "r2SCAN_barrier_is_for_travel": "along [0 1 0]", "directions": {"about": "These are r²SCAN's as relaxed, and those by extent count from form A. Directions and planes are in the conventional cell, and stand for their equivalents, which together may span more dimensions than one path does. All but the lowest had a lighter search, and so are upper bounds.", "r2SCAN_barriers_by_extent_of_travel_eV": {"along [0 1 0]": 0.48, "within the (1 0 0) plane": 2.44, "in all three dimensions": 3.04}}, "path": {"about": "Structures and energies here are r²SCAN's as relaxed, before the final single points, and energies count from form A. A letter stands for all of a form's copies by symmetry, and a hop may be taken either way. Up to five of the lowest forms are listed, with those on the path. Other atoms than those named may lie well off their sites.", "forms": {"A": {"r2SCAN_energy_eV": 0.0, "is": "Zn between the sites. Nearest to the guest are 1 O at 1.86 Å, 2 O at 2.18 Å and 2 Al at 2.29 Å."}, "B": {"r2SCAN_energy_eV": 0.32, "is": "Zn between the sites. Nearest to the guest are 3 O at 2.01 to 2.06 Å and 2 Al at 2.28 to 2.39 Å."}, "C": {"r2SCAN_energy_eV": 0.39, "is": "Zn between the sites. Nearest to the guest are 2 O at 1.90 to 2.00 Å, 1 Al at 2.26 Å and 1 O at 2.26 Å."}, "D": {"r2SCAN_energy_eV": 0.47, "is": "Zn between the sites, with a displaced O atom 1.8 Å from it. Nearest to the guest are 1 O at 1.84 Å and 1 O at 2.14 Å."}, "E": {"r2SCAN_energy_eV": 0.8, "is": "Zn 0.7 Å from a site of Al, with a displaced Al atom 2.5 Å from it. Nearest to the guest are 3 O at 1.85 to 1.96 Å."}}, "hops": [{"hop": 1, "between": ["A", "C"], "largest_moves": "Zn by 0.9 Å and Al by 0.9 Å", "r2SCAN_energies_along_it_eV": [0.0, 0.23, 0.48, 0.44, 0.39], "is_the_highest": true}, {"hop": 2, "between": ["C", "B"], "largest_moves": "Zn by 0.8 Å", "r2SCAN_energies_along_it_eV": [0.39, 0.43, 0.4, 0.34, 0.32]}], "a_sequence_of_hops_that_repeats": [1, 2, 2, 1], "at_the_highest_saddle": "Nearest to the guest are 1 O at 1.83 Å, 1 O at 2.16 Å and 1 Al at 2.20 Å."}, "r2SCAN_as_relaxed_by_sites_in_the_supercell_eV": {"100": 0.64, "240": 0.48, "100, for the larger cell's form and saddle": 0.57}, "structures": {"about": "The cells are the host's r²SCAN ones. The atoms are those within 4.5 Å of the guest, in Å from it, as r²SCAN relaxed them. The saddle needn't lie beside the lowest form.", "space_group": "C2/m (12)", "conventional_cell_ang": [[11.807, 0.0, 0.0], [0.0, 2.909, 0.0], [-1.365, 0.0, 5.451]], "supercell_ang": [[2.729, 8.728, -10.903], [2.729, -8.728, -10.903], [-13.171, 0.0, 5.451]], "lowest_form": ["Zn 0.00 0.00 0.00", "O -1.83 0.00 0.29", "O 1.30 -1.52 -0.87", "O 1.30 1.52 -0.87", "Al 1.56 1.36 0.98", "Al 1.56 -1.36 0.98", "Al -2.01 0.00 -1.51", "O -0.46 0.00 -2.48", "Al 1.58 0.00 -2.03", "O 0.21 1.52 2.27", "O 0.21 -1.52 2.27", "Al -1.70 1.51 1.61", "Al -1.70 -1.51 1.61", "O 2.65 0.00 1.32", "O -1.32 2.89 0.41", "O -1.32 -2.89 0.41", "O -1.79 0.00 2.87", "O -2.72 1.55 -1.68", "O -2.72 -1.55 -1.68", "Al 0.06 0.00 3.56", "Al -1.69 2.93 -1.31", "Al -1.69 -2.93 -1.31", "O 3.36 0.00 -1.62", "Al 1.48 -2.95 -1.95", "Al 1.48 2.95 -1.95", "O -0.39 2.90 -2.55", "O -0.39 -2.90 -2.55", "O 1.60 1.43 -3.33", "O 1.60 -1.43 -3.33", "O 2.46 -2.87 1.23", "O 2.46 2.87 1.23", "O -3.52 1.51 1.27", "O -3.52 -1.51 1.27", "Al -0.25 -1.46 -3.91", "Al -0.25 1.46 -3.91", "O 1.91 0.00 3.89", "Al -4.36 0.00 0.93"], "highest_saddle": ["Zn 0.00 0.00 0.00", "O 1.77 -0.45 0.07", "O -0.01 1.06 -1.88", "Al -1.99 0.91 -0.25", "O -1.42 1.12 1.43", "Al -1.51 -1.79 -0.46", "Al 1.82 1.13 -1.29", "O -0.16 -1.91 -1.75", "O -1.24 -1.94 1.32", "Al 1.85 -0.45 1.88", "O 1.37 2.43 0.02", "Al 1.74 -1.95 -1.16", "O -2.72 -0.55 -0.85", "Al -1.50 -0.45 2.46", "O 0.42 -0.42 2.98", "Al -0.01 -0.40 -3.11", "O 1.88 -0.45 -2.47", "Al 1.70 2.48 1.75", "O 2.67 1.06 2.10", "O 1.34 -3.33 0.04", "O -2.49 2.48 -0.78", "O 3.58 1.07 -0.82", "Al -1.50 2.55 2.48", "O -1.88 -0.42 -3.40", "O 0.39 2.47 3.00", "O 2.68 -1.94 2.11", "O -3.34 -0.45 2.08", "Al -0.03 2.46 -3.11", "O 1.88 2.56 -2.50", "O 3.55 -1.93 -0.81", "Al 1.70 -3.35 1.76", "O -2.44 -3.29 -0.76", "Al -1.49 3.89 -0.47", "O -1.59 1.01 3.84", "O -1.13 3.93 1.25", "O -0.19 3.92 -1.71", "Al -1.46 -3.37 2.40", "Al 1.64 3.95 -1.10", "O 0.32 1.03 -4.29", "Al 4.41 -0.44 -0.47"]}, "warnings_in_any_run_including_those_set_aside": {"cutoff_below_recommended": "The cutoff of 420 eV is below the recommended 500 eV.", "neb_end_point": "The first end point is at least 0.861 eV higher than another geometry on the same side of the energy maximum, so the barrier from this end point is underestimated.", "lost_moment": "An atom or the cell lost its initial magnetic moment."}, "run_times": ["a first look at one charge, with several r²SCAN relaxations side by side, in our DFT code (101 atoms): 150 s on 16 vCPUs (AMD EPYC).", "a stretch of the search, which is many r²SCAN relaxations and elastic bands, in our DFT code, 3 runs (101 to 241 atoms): 1,728 to 6,437 s each on 16 vCPUs (AMD EPYC).", "r²SCAN single point, in our DFT code, 2 runs (101 atoms): 16 s each on 16 vCPUs (AMD EPYC).", "r²SCAN single point, at the higher cutoff and on the finer mesh, in our DFT code, 5 runs (241 atoms): 31 to 42 s each on 16 vCPUs (AMD EPYC).", "relaxations in r²SCAN and then in HSE06, in our DFT code (101 atoms): 61 s on 16 vCPUs (AMD EPYC).", "elastic bands in r²SCAN and then in HSE06, with their ends' relaxations, in our DFT code, 4 runs (101 atoms): 261 to 360 s each on 16 vCPUs (AMD EPYC).", "HSE06 single point, in our DFT code (101 atoms): 39 s on 16 vCPUs (AMD EPYC).", "r²SCAN single points that test a closed shell against spin-polarised states, in our DFT code, 3 runs (101 to 241 atoms): 36 to 178 s each on 16 vCPUs (AMD EPYC)."]}